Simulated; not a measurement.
{"formula": "Ca2NpS4", "space_group": "Pbam", "property": "electric field gradients and quadrupole couplings", "method": {"name": "r²SCAN", "program": "dft", "known_error": "In our tests on 74 crystals, none a known magnet or with a U, 83 quadrupole couplings lay typically 10% from the measured ones, but small ones can be far off, and in four salts with nearly degenerate d orbitals Fe's Mössbauer splittings were mostly 1.6 to 3 times too large."}, "notes": ["The gradients are for atoms at rest. Vzz is the tensor's principal value of largest size. A coupling is the size of eQVzz/h, for the isotope's tabulated quadrupole moment Q (Stone, IAEA, INDC(NDS)-0833, 2021). A site's number counts its element's sites in the structure's order.", "Spin–orbit coupling is left out, which can move the gradients at and beside Np. In our tests it moved some heavy elements' by next to nothing, and Bi's in Bi₂Se₃ by over half.", "The gradients are those of the magnetic state, whose order, uneven filling of the orbitals or slight distortion can give a site a gradient or an asymmetry that the structure's symmetry forbids. Where it makes a site's atoms differ, the largest is given. An NQR line leaves out the hyperfine field of that order, which would split it.", "The remaining notes are on the crystal's structure and ground state.", "A partly filled 5f shell has several states in r²SCAN, and a calculation can end in one that is up to 0.1 eV per atom above the lowest, with another gap and another ranking of the magnetic orders.", "The ground state's moments on neptunium are the spins alone, without the orbital moments that spin–orbit coupling brings. The real moments on neptunium, and their order, may be quite different, or they may vanish.", "r²SCAN puts the filled 5f levels of neptunium too high and the empty ones too low, so the real gap may be much wider than r²SCAN's.", "r²SCAN can choose the wrong magnetic order, or give one to a crystal that really has none."], "caution": "The crystal's structure or ground state is in some doubt; see the notes after the results.", "values": {"sites": {"Ca": {"Vzz_1e21_V_per_m2": 1.7, "asymmetry": 0.6, "isotope": "43Ca", "quadrupole_coupling_size_MHz": 1.68, "highest_NQR_line_MHz": 0.346}, "Np": {"Vzz_1e21_V_per_m2": null}, "S1": {"Vzz_1e21_V_per_m2": 1.92, "asymmetry": 0.18, "Vzz_axis": "at 69° to its shortest bond (to Np)", "isotope": "33S", "quadrupole_coupling_size_MHz": 3.22, "highest_NQR_line_MHz": 1.62}, "S2": {"Vzz_1e21_V_per_m2": 1.56, "asymmetry": 0.6, "Vzz_axis": "along c", "isotope": "33S", "quadrupole_coupling_size_MHz": 2.62, "highest_NQR_line_MHz": 1.39}}}, "structure": {"cell": {"a": 7.033, "b": 11.957, "c": 4.062}, "sites": [["Ca", "4g", 0.0874, 0.3164, 0], ["Np", "2b", 0, 0, 0.5], ["S", "4g", 0.2476, 0.045, 0], ["S", "4h", 0.13, 0.7912, 0.5]], "relaxed_in": "r²SCAN", "starting_structure": "a calculated one from the Alexandria database"}, "ground_state": {"method": "r²SCAN", "program": "dft", "energy_above_hull_meV_per_atom": 53, "magnetic_order": "ferromagnetic", "kind_of_order_is_decided_in_this_method": false}, "notes_on_the_results": {"notes": ["In 10²¹ V/m², Vzz comes out as −9.68 (asymmetry 0.21) at Np. That isn't given as a value, since the f shell may be partly filled, and this calculation can't be relied on for which of its orbitals are filled.", "By Löwdin's projections, S1's p orbital along the axis of Vzz holds 1.57 electrons, and the two across it 1.57 each on average; S2's p orbital along the axis of Vzz holds 1.61 electrons, and the two across it 1.60 each on average. These counts move charge from anions to cations, so they compare only between sites with like neighbours, and to about 0.03 electron. In our tests an imbalance of under 0.2 electron followed the gradient poorly.", "The remaining notes are on the crystal's structure and ground state.", "The magnetic order is undecided, since the lowest states are too close to rank with confidence.", "The gap depends on the order: in r²SCAN and on the same k-points, another state, with opposed spins and no net moment, has a gap that is 0.12 eV wider."]}, "run_times": {"this_property": ["r²SCAN single point with electric field gradients (14 atoms, 112 k-points, spin-polarised): 41 s on 16 vCPUs (Intel Xeon).", "r²SCAN single point (14 atoms, 112 k-points, spin-polarised): 43 s on 16 vCPUs (Intel Xeon).", "Together these used 22 vCPU-minutes."]}}